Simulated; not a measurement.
{"material": "amorphous Hf₅₂La₃₉Mg₉ oxynitride with 35% N", "family": "amorphous high-κ oxides", "design": {"base": "Hf", "second": "Mg", "second_percent": 9, "third": "La", "third_percent": 39, "fourth": null, "fourth_percent": 0, "nitrogen": 35}, "nominal_atomic_percent": {"Hf": 21.14, "La": 15.86, "Mg": 3.66, "N": 20.77, "O": 38.57}, "method": "One cell of this glass, which learned potentials quenched from the melt and DFT then relaxed. One cell's values scatter about the glass's. Springs kept the hot anions from pairing. So fast a quench leaves more disorder than a real glass has, and the composition may really crystallise or unmix. VASP then calculated the cells in r²SCAN+rVV10 at one k-point, without spin. A cell counts as relaxed if no force is over 0.15 eV/Å. A learned potential proposes how the ions follow a strain or a field, and directions in which it slides are pinned. That can leave one cell's modulus a fifth too high. The moduli are Voigt's averages, an upper bound. Neighbours are counted within 1.32 times the cation's usual distance to its three nearest anions, and their means are over the cations. The mean bond length averages each kind of bond's median. The formation energy is from the elements' crystals and molecules, whose runs had their own cutoff and k-meshes, with no correction. The electrons' responses are plain r²SCAN's. The spectrum is of independent electrons on a finer mesh, with the empty bands raised by HSE06's shift. Tauc's line is fitted where α is 30,000 to 200,000 per cm, and no gap is given where it ends well below the cells' lowest transitions. The index is at 633 nm, from ε∞ in a finite field, with that spectrum's dispersion.", "check_against_measurements": {"summary": "Against measurements on dense films and bulk glasses of oxides and oxynitrides, this method's mean error, and its root-mean-square error in a change, were: density 1% low and 5% (45 cases); Young's modulus 18% low and 21% (29 cases); index 1% high and 3% (34 cases); dielectric constant κ 3% low and 37% (76 cases); Tauc gap 13% low and 23% (31 cases, and 1 with no value). Over amorphous materials of all sorts, they were 1% high and 2% for 50 bond lengths, and 1% high and 13% for 53 coordination numbers. No formation energy or thermal conductivity was compared.", "properties": {"density": {"bar": "met", "least_change_taken_as_resolved": "12%"}, "Young's modulus": {"bar": "missed, with an error in a change of 21% (23% among films), against a bar of 11% and 64% for predicting no change", "least_change_taken_as_resolved": "26%"}, "refractive index": {"bar": "missed, with an error in a change of 4.1% among films, against a bar of 3.5% and 19% for predicting no change", "least_change_taken_as_resolved": "7%"}, "dielectric constant κ": {"bar": "missed, with an error in a change of 37% (45% among films), against a bar of 15% and 90% for predicting no change", "least_change_taken_as_resolved": "57%"}, "Tauc gap": {"bar": "missed, with an error in a change of 23%, against a bar of 9% and 39% for predicting no change", "least_change_taken_as_resolved": "26%"}, "mean bond length": {"bar": "missed, with an error in a change of 2.7% among films, against a bar of 2% and 22% for predicting no change", "least_change_taken_as_resolved": "4%"}, "mean coordination number": {"bar": "missed, with an error in a change of 13% (15% among films), against a bar of 10% and 69% for predicting no change", "least_change_taken_as_resolved": "17%"}}}, "known_limit": "In the comparison with measurements, five of nine films with much La or Zr had a calculated κ of 1.6 to 1.8 times the measured one, though two of LaLuO₃ had a third too little. So a rise in κ that comes from adding either may not be real.", "atoms_in_the_cell": {"Hf": 22, "La": 15, "Mg": 3, "N": 21, "O": 38}, "density_g_per_cm3": 7.934, "youngs_modulus_gpa": 110.823, "mean_coordination": 5.925, "mean_bond_length_angstrom": 2.261, "formation_energy_ev_per_atom": -2.93, "static_dielectric_constant": 22.648, "refractive_index": 2.302, "tauc_gap_ev": 3.268, "bulk_modulus_gpa": 108.274, "shear_modulus_gpa": 41.681, "electronic_dielectric_constant": 5.018, "hse06_gap_between_levels_at_gamma_ev": 3.524, "failures": [], "structure_from_the_learned_potential": {"cubic_cell_side_angstrom": 11.36, "positions_angstrom": {"Hf": [[3.562, 7.389, 1.212], [6.929, 5.838, 6.891], [5.298, 0.111, 8.213], [9.434, 8.076, 5.794], [6.803, 2.387, 5.027], [3.528, 1.182, 4.966], [3.501, 7.502, 4.384], [3.03, 10.695, 10.493], [8.947, 7.233, 0.639], [3.42, 10.314, 2.298], [0.962, 2.921, 6.853], [8.074, 0.272, 9.942], [1.772, 10.651, 7.622], [10.469, 9.35, 8.464], [1.945, 1.968, 1.201], [10.123, 6.254, 9.256], [0.785, 8.203, 10.904], [4.959, 2.2, 10.862], [1.07, 9.497, 4.917], [7.551, 8.356, 9.15], [6.628, 10.485, 4.764], [0.635, 7.064, 2.896]], "La": [[6.496, 5.503, 10.877], [4.318, 3.699, 7.243], [9.991, 0.564, 6.165], [1.403, 6.462, 7.142], [10.927, 4.179, 1.258], [8.583, 1.68, 1.698], [8.228, 3.204, 8.49], [9.552, 4.416, 5.111], [9.833, 9.846, 2.636], [4.601, 8.415, 7.195], [3.758, 4.184, 2.941], [11.279, 1.351, 9.927], [6.467, 9.765, 0.716], [2.596, 4.81, 10.413], [6.847, 7.083, 3.407]], "Mg": [[0.445, 1.421, 3.506], [5.48, 1.051, 2.312], [1.138, 4.27, 4.377]], "N": [[2.267, 8.639, 3.19], [2.483, 8.256, 6.021], [0.869, 6.531, 9.703], [11.343, 9.863, 6.682], [10.959, 1.828, 1.667], [8.275, 5.528, 8.507], [7.654, 0.693, 5.612], [7.158, 7.686, 11.016], [4.32, 0.021, 0.761], [9.686, 8.083, 9.997], [8.203, 6.486, 5.431], [10.935, 8.143, 4.316], [6.64, 10.181, 9.475], [6.951, 3.801, 6.478], [10.915, 7.958, 1.31], [3.639, 3.099, 0.774], [0.863, 9.816, 9.485], [1.148, 1.159, 7.881], [2.644, 8.992, 0.294], [2.584, 2.935, 5.433], [3.631, 10.184, 8.516]], "O": [[8.164, 3.053, 3.751], [8.607, 8.993, 7.445], [4.85, 5.861, 6.364], [8.28, 9.325, 4.623], [1.611, 0.513, 11.226], [8.109, 8.493, 2.052], [6.449, 2.062, 0.829], [9.005, 2.076, 10.513], [3.964, 1.127, 9.518], [5.039, 3.883, 9.667], [10.591, 7.281, 7.425], [11.165, 11.031, 4.147], [4.565, 6.347, 2.843], [2.153, 4.205, 8.059], [5.362, 8.343, 4.815], [5.093, 2.332, 3.837], [10.979, 5.304, 3.331], [9.606, 11.239, 8.725], [5.769, 10.292, 6.618], [4.362, 6.32, 11.154], [1.019, 3.246, 11.058], [4.675, 11.048, 3.788], [0.258, 4.818, 6.107], [6.173, 7.169, 8.344], [1.587, 3.416, 2.667], [2.36, 11.065, 5.633], [11.169, 2.433, 5.059], [7.133, 11.323, 2.825], [2.213, 5.927, 4.188], [1.903, 6.209, 1.294], [9.631, 5.467, 11.062], [10.248, 2.756, 7.569], [4.851, 8.808, 2.06], [8.565, 10.952, 0.383], [6.584, 1.508, 9.196], [4.822, 1.446, 6.54], [2.352, 0.746, 2.931], [7.798, 5.8, 1.611]]}}, "structure_relaxed_by_dft": {"cubic_cell_side_angstrom": 11.349, "positions_angstrom": {"Hf": [[3.547, 7.361, 1.201], [6.895, 5.873, 6.907], [5.314, 0.104, 8.188], [9.419, 8.073, 5.799], [6.719, 2.345, 5.111], [3.517, 1.155, 4.925], [3.477, 7.488, 4.376], [2.96, 10.646, 10.507], [8.943, 7.23, 0.631], [3.382, 10.269, 2.328], [0.969, 2.937, 6.811], [7.979, 0.437, 10.126], [1.739, 10.719, 7.627], [10.419, 9.439, 8.498], [2.277, 1.92, 1.188], [10.116, 6.285, 9.223], [0.75, 8.195, 10.895], [5.051, 2.147, 10.737], [1.032, 9.485, 4.922], [7.519, 8.486, 9.14], [6.627, 10.449, 4.78], [0.602, 7.025, 2.896]], "La": [[6.471, 5.612, 10.747], [4.33, 3.658, 7.269], [9.984, 0.6, 6.149], [1.394, 6.441, 7.098], [11.02, 4.104, 1.176], [8.521, 1.787, 1.805], [8.268, 3.23, 8.47], [9.519, 4.388, 5.135], [9.806, 9.895, 2.566], [4.534, 8.412, 7.22], [3.803, 4.185, 3.068], [11.255, 1.237, 10.093], [6.488, 9.831, 0.775], [2.619, 4.82, 10.372], [6.847, 7.088, 3.391]], "Mg": [[0.458, 1.413, 3.416], [5.444, 1.012, 2.264], [1.099, 4.199, 4.304]], "N": [[2.234, 8.605, 3.183], [2.478, 8.242, 6.011], [0.877, 6.521, 9.683], [11.32, 9.884, 6.699], [10.759, 1.814, 1.708], [8.238, 5.567, 8.508], [7.662, 0.678, 5.63], [7.178, 7.778, 10.996], [4.151, 0.097, 0.796], [9.709, 8.105, 9.998], [8.171, 6.483, 5.426], [10.931, 8.095, 4.339], [6.601, 10.287, 9.537], [6.913, 3.834, 6.498], [10.902, 7.967, 1.318], [3.971, 3.063, 0.901], [0.855, 9.884, 9.516], [1.027, 1.206, 7.928], [2.615, 8.956, 0.295], [2.636, 2.94, 5.425], [3.604, 10.226, 8.506]], "O": [[8.072, 3.067, 3.822], [8.606, 9.034, 7.443], [4.786, 5.851, 6.477], [8.271, 9.309, 4.617], [1.548, 0.409, 0.055], [8.106, 8.481, 2.05], [6.602, 1.341, 0.419], [9.029, 2.199, 10.531], [3.913, 1.175, 9.495], [5.026, 3.909, 9.651], [10.559, 7.262, 7.412], [11.18, 11.013, 4.114], [4.566, 6.346, 2.837], [2.14, 4.207, 8.042], [5.343, 8.307, 4.836], [5.109, 2.286, 3.786], [10.977, 5.232, 3.251], [9.508, 11.273, 8.848], [5.787, 10.242, 6.654], [4.32, 6.361, 11.07], [1.252, 3.107, 11.106], [4.662, 10.988, 3.797], [0.277, 4.809, 6.057], [6.173, 7.242, 8.37], [1.672, 3.319, 2.595], [2.349, 11.067, 5.662], [11.253, 2.443, 4.972], [7.106, 11.303, 2.855], [2.197, 5.894, 4.176], [1.894, 6.18, 1.266], [9.651, 5.467, 11.045], [10.149, 2.846, 7.311], [4.837, 8.809, 2.036], [8.716, 10.921, 0.432], [6.546, 1.606, 9.065], [4.908, 1.445, 6.441], [2.381, 0.737, 2.993], [7.717, 5.808, 1.539]]}}, "run_times": ["melt and quench on the learned potential PET-MAD-S 1.6 (with VASP's single points, to correct its pressure), 6 runs (98 to 103 atoms): 8,818 to 9,963 s each on 4 vCPUs (AMD EPYC).", "r²SCAN+rVV10 relaxation in VASP, 6 runs (98 to 103 atoms): 581 to 7,663 s each on 16 vCPUs (AMD EPYC, Intel Xeon).", "r²SCAN response to a field in VASP, 4 runs (98 to 103 atoms): 3,011 to 3,981 s each on 16 vCPUs (AMD EPYC).", "r²SCAN+rVV10 force constants in VASP, 4 runs (98 to 103 atoms): 699 to 2,504 s each on 16 vCPUs (AMD EPYC, Intel Xeon).", "r²SCAN+rVV10 elastic constants in VASP, 6 runs (98 to 103 atoms): 1,733 to 3,106 s each on 16 vCPUs (AMD EPYC, Intel Xeon).", "HSE06 levels in VASP, 4 runs (98 to 103 atoms): 375 to 647 s each on 16 vCPUs (AMD EPYC, Intel Xeon).", "r²SCAN optical spectrum in VASP, 4 runs (98 to 103 atoms): 1,042 to 1,491 s each on 16 vCPUs (AMD EPYC, Intel Xeon)."]}